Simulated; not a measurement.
{"formula": "SrCdIn2Cl6", "space_group": "P4mm", "property": "refractive index and optical absorption", "method": {"name": "r²SCAN+rVV10 by independent particles, moved to HSE06's gap, without excitons, local fields, phonons or spin–orbit coupling", "program": "dft", "known_error": "In our tests on 54 crystals with direct gaps over 1.2 eV, it missed the refractive index measured below the gap by 3% on average, while Abbe numbers were about a quarter too high, and absorption near the edge was often only half the measured."}, "notes": ["The onsets rest on HSE06's gap, which is too narrow in such halides, and leave out excitons, which lower a real edge and so take back part of that error. In our tests on five, that gap lay from 1.5 eV under the measured edge of absorption to 0.3 above it.", "The remaining notes are on the crystal's structure and ground state.", "The gap of a halide in r²SCAN+rVV10 is typically 25 to 35% too narrow, by our tests."], "values": {"refractive_index_at_long_wavelengths": 1.86, "electronic_permittivity": 3.44, "refractive_index_at_589_nm": 1.91, "refractive_index_at_589_nm_by_polarisation": {"across c": 1.92, "along c": 1.89}, "birefringence_at_long_wavelengths": 0.024, "birefringence_at_589_nm": 0.025, "abbe_number": 22, "onset_of_direct_absorption_at_1_per_μm_eV": 4.57, "onset_above_band_gap_eV": 0.44, "onset_of_direct_absorption_at_10_per_μm_eV": 4.89, "direct_absorption_at_589_nm_per_μm": 0, "efficiency_of_an_ideal_solar_cell_0.5_μm_thick_by_direct_absorption_percent": 0.0}, "structure": {"cell": {"a": 7.423, "c": 5.677}, "sites": [["Sr", "1a", 0, 0, 0], ["Cd", "1b", 0.5, 0.5, 0.0046], ["In", "2c", 0.5, 0, 0.5767], ["Cl", "1a", 0, 0, 0.4866], ["Cl", "1b", 0.5, 0.5, 0.4382], ["Cl", "4d", 0.262, 0.262, 0.8918]], "relaxed_in": "r²SCAN+rVV10", "starting_structure": "a calculated one from the Alexandria database"}, "ground_state": {"method": "r²SCAN+rVV10", "program": "dft", "energy_above_hull_meV_per_atom": 99, "magnetic_order": "none"}, "notes_on_the_results": {"notes": ["Every transition is moved up by 0.66 eV, which makes the least direct gap 4.55 eV, as in HSE06. The band gap in HSE06 is 4.13 eV, and without phonons nothing is absorbed between the two.", "The transition across r²SCAN+rVV10's least direct gap, at Z, is allowed: its Kane energy 2|p|²/m is 1.77 eV, as a mean over polarisations (0.00 across c and 5.3 along c).", "Some polarisation reaches 1 per μm at 4.55 eV, and at 4.74 eV all of them do, a spread of 0.19 eV. By axis, it is first reached at 4.74 eV across c and 4.55 eV along c.", "Up to 12 eV, the mean ε₂, smoothed by 0.1 eV, has peaks of 3.8 at 5.3 eV, 6.3 at 6.0 eV, 3.4 at 7.9 eV and 2.8 at 10.0 eV."]}, "run_times": {"this_property": ["HSE06 single point (10 atoms, 16 k-points): 13 s on 16 vCPUs (Intel Xeon).", "r²SCAN+rVV10 single point with independent-particle optics (10 atoms, 48 k-points, 12-point k-mesh for the optics, 109 bands, k·p interpolation between the k-points): 67 s on 4 vCPUs (Intel Xeon).", "r²SCAN+rVV10 single point with independent-particle optics (10 atoms, 48 k-points, 1 k-point for the optics, 32 empty bands): 39 s on 4 vCPUs (Intel Xeon).", "Together these used 11 vCPU-minutes."]}}